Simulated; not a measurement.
{"material": "amorphous SiO₂/largely crystalline HfO₂ with an oxide layer of 50% Ag and 50% Sn", "family": "dipole layers between amorphous silica and largely crystalline hafnia", "design": {"dopant": "Ag", "codopant": "Sn", "share": 50}, "added_cations_1e14_per_cm2": {"Ag": 3.63, "Sn": 3.63}, "method": "Learned potentials made this structure. NEP89 quenched the two films, and PET-MAD relaxed them, and then, with every mass set to 25 u, melted the middle of the stack at 5000 K, held it at 3200 K for 4.5 ps, cooled it to 1400 K in 9 ps and then to 100 K, and relaxed it. r²SCAN at 500 eV (PAW, Γ point, dipole correction) then relaxed it for up to 12 steps, towards 0.12 eV/Å. Atoms tagged 0 stayed where the potentials put them, and those tagged 2 moved as one body. The undoped stacks' and crystalline oxides' values were calculated beforehand in the DFT code, with the same PAW files. A threshold shift is the vacuum step of a blank, which is the same stack with a layer of HfO₂, less this stack's.", "check_against_measurements": "This method missed its check: for six elements, differences between mean shifts were 0.32 V off, where 0.25 was allowed and predicting no change gives 0.44. That supports a large change's direction, and not its size. The other quantities are unchecked. No measured shift was compared for Ag. No measured shift was compared for Sn.", "limits": "There is no silicon channel, gate metal or fixed charge, and the layer was put at the interface by hand. The potentials have no explicit long-range electrostatics. PET-MAD's energies favour large dipoles more than r²SCAN's do, so it probably exaggerates differences between layers. The slab's free faces can set its gap. The melt's height is fixed by an assumed volume for each oxide, which the added thickness mostly repeats.", "note": "This is one small glass. Its step scatters from glass to glass by 0.6 to 1.2 V, depending on the layer, so only the mean of many is a prediction. A state's shares are as the DFT code divides it among the atoms, and another division would give other shares.", "zero_of_the_shifts": "The blank only adds HfO₂ to HfO₂, which should shift nothing, yet its vacuum step lies 0.26 ± 0.05 V from that of the stack with no layer, for an unknown cause. So the zero of these shifts is unsure by about that much, and those from the blank were mostly more negative than the measured ones.", "threshold_shift_of_all_cells_V": {"mean": -0.548, "standard_error": 0.089, "cells": 108, "mean_from_the_stack_with_no_layer": -0.274}, "r2SCAN": {"vacuum_step_hafnia_less_silica_eV": -0.549, "slab_gap_eV": 2.547, "highest_filled_state_shares": {"O": 0.41, "Si": 0.03, "Hf": 0.0, "Ag": 0.56, "Sn": 0.0}, "lowest_empty_state_shares": {"O": 0.55, "Si": 0.01, "Hf": 0.1, "Ag": 0.09, "Sn": 0.25}, "threshold_shift_V": -1.308, "largest_force_left_eV_per_angstrom": 0.191, "dopants": {"Ag": {"effective_coordination_number": 3.55, "oxygen_bond_angstrom": 2.358, "share_of_its_oxygens_on_Si": 0.6, "share_of_its_oxygens_on_Hf": 0.53}, "Sn": {"effective_coordination_number": 5.14, "oxygen_bond_angstrom": 2.037, "share_of_its_oxygens_on_Si": 0.16, "share_of_its_oxygens_on_Hf": 0.84}}, "Si_O_Si_bridges": 44, "oxygens_on_one_Si": 8, "O_O_bonds": 0}, "structure_from_the_learned_potentials": {"cell_angstrom": [10.5, 10.5, 29.0], "elements": "O O Si O Si O O O O O Si Si O O O O O O O Si O O Si O O O O O Si O O O O Si O Si O Si O O Si O O O Si O O O Si O Si Si Si Si Si O O O O O O O O O Si Si Si Si O Si O Si Hf O O O Hf Hf O O O O O O Hf Hf O O O O O O O O O O O O O O O Hf Hf O O Hf Hf O O Hf Hf O O O Hf O O Hf Hf Hf O Hf O O O O O Hf O O Hf Hf O Hf O O O O Hf Hf O O Hf Hf O O O Ag O O O Sn Sn Ag O Sn O Ag Sn O O Ag", "tags": "000100110111100000111011001101010000010101100100101111111100111110000000112212212121222121111221222222112111122221221122112121122211211112121112111111111111111111", "positions_angstrom": [[3.497, 2.172, 6.247], [4.709, 10.22, 8.574], [0.591, 2.062, 8.609], [7.396, 2.545, 9.231], [2.102, 1.363, 6.257], [1.678, 7.81, 5.149], [0.731, 2.026, 10.223], [3.462, 3.282, 10.916], [9.574, 1.588, 8.265], [8.665, 0.533, 10.512], [7.037, 4.043, 9.691], [9.468, 5.223, 11.358], [5.889, 4.195, 10.829], [1.025, 2.388, 5.592], [9.637, 4.157, 6.34], [4.038, 8.484, 5.801], [7.383, 0.137, 8.216], [5.687, 0.768, 6.407], [4.6, 7.889, 10.925], [4.352, 4.608, 11.157], [9.962, 6.482, 10.488], [10.448, 8.305, 8.882], [4.632, 1.001, 9.539], [8.412, 4.481, 10.4], [1.365, 6.654, 7.53], [8.922, 6.267, 7.96], [7.866, 7.991, 9.655], [2.311, 7.823, 9.808], [2.509, 8.99, 5.907], [9.968, 10.064, 12.545], [2.26, 10.498, 5.382], [3.298, 0.843, 10.501], [4.19, 7.248, 8.178], [8.236, 1.189, 9.084], [9.948, 6.637, 5.614], [6.011, 10.142, 7.548], [7.526, 5.428, 5.92], [3.803, 7.153, 9.73], [5.747, 3.474, 6.322], [2.654, 8.953, 12.459], [4.978, 2.168, 6.861], [8.736, 5.604, 12.748], [0.277, 4.26, 11.649], [4.911, 2.234, 8.504], [9.001, 5.64, 6.469], [5.296, 9.72, 12.515], [5.216, 6.1, 6.282], [1.629, 1.094, 7.805], [0.473, 2.67, 11.718], [0.963, 3.523, 7.969], [4.214, 8.522, 12.383], [9.183, 7.254, 9.239], [5.802, 0.697, 12.225], [3.248, 1.94, 11.738], [8.812, 6.745, 13.919], [3.788, 5.588, 10.017], [2.231, 6.831, 14.962], [1.81, 2.06, 12.504], [6.573, 4.87, 8.375], [2.074, 9.091, 7.46], [7.339, 0.822, 12.798], [5.837, 1.009, 10.639], [9.624, 2.102, 12.396], [4.515, 1.635, 12.765], [8.865, 0.691, 12.12], [6.244, 4.941, 6.768], [4.938, 7.596, 6.81], [1.471, 7.997, 8.455], [6.199, 8.6, 7.082], [1.042, 6.544, 5.931], [1.518, 5.007, 5.647], [0.704, 3.779, 6.366], [9.887, 4.343, 19.659], [2.488, 7.187, 19.184], [6.353, 6.525, 22.036], [9.853, 4.002, 21.846], [4.637, 9.88, 17.258], [8.103, 5.41, 22.328], [8.099, 9.289, 23.782], [8.049, 4.959, 20.226], [6.353, 4.001, 21.844], [4.105, 3.986, 15.353], [2.853, 6.524, 22.037], [9.126, 9.784, 18.184], [4.602, 5.411, 22.328], [1.101, 0.162, 22.314], [8.106, 6.85, 23.848], [4.621, 5.734, 20.208], [9.852, 1.282, 22.028], [1.14, 5.14, 20.215], [3.72, 1.126, 17.093], [10.213, 7.501, 13.649], [9.527, 2.509, 19.163], [4.6, 9.29, 23.786], [4.603, 6.849, 23.851], [2.704, 9.409, 17.981], [6.35, 9.253, 21.832], [4.601, 4.036, 23.797], [9.853, 6.528, 22.026], [4.601, 1.594, 23.842], [9.853, 9.256, 21.83], [6.354, 8.0, 23.418], [6.466, 5.689, 19.334], [5.246, 8.617, 18.934], [2.853, 9.251, 21.832], [5.792, 4.214, 16.493], [7.221, 0.722, 16.02], [2.536, 3.056, 19.022], [0.22, 7.929, 16.927], [1.102, 5.41, 22.327], [9.853, 7.998, 23.413], [1.103, 4.036, 23.799], [1.102, 1.594, 23.845], [5.332, 4.058, 18.432], [2.853, 7.999, 23.419], [2.852, 1.277, 22.026], [7.307, 8.367, 16.763], [0.93, 8.966, 13.492], [9.853, 2.744, 23.426], [6.352, 2.743, 23.424], [1.204, 0.267, 20.2], [2.32, 7.424, 16.972], [8.101, 4.036, 23.8], [6.459, 0.312, 17.823], [2.851, 4.0, 21.843], [7.788, 7.335, 19.161], [7.116, 5.533, 17.441], [4.601, 0.161, 22.312], [1.098, 6.849, 23.848], [6.352, 1.277, 22.03], [8.814, 6.811, 17.243], [2.496, 1.17, 18.719], [8.102, 1.594, 23.846], [2.944, 5.011, 19.269], [2.875, 5.582, 17.372], [8.007, 0.132, 20.23], [9.893, 5.414, 18.042], [1.101, 9.289, 23.784], [9.862, 0.657, 19.524], [8.102, 0.164, 22.313], [4.227, 8.132, 16.323], [4.04, 0.242, 19.901], [7.248, 9.227, 18.973], [2.852, 2.743, 23.422], [4.065, 5.137, 12.618], [9.03, 0.243, 15.515], [8.772, 6.139, 15.384], [7.432, 8.11, 11.659], [4.638, 7.602, 13.638], [5.723, 10.064, 15.342], [5.661, 5.964, 15.308], [10.46, 9.924, 16.613], [3.804, 5.757, 14.466], [3.491, 1.858, 15.039], [7.538, 7.799, 13.799], [3.38, 8.778, 19.852], [6.788, 2.613, 15.902], [5.746, 2.353, 19.882], [6.042, 7.949, 15.212], [1.324, 9.838, 15.145], [0.676, 0.87, 17.765], [0.771, 9.924, 10.47]]}, "structure_after_r2SCAN": {"cell_angstrom": [10.5, 10.5, 29.0], "elements": "O O Si O Si O O O O O Si Si O O O O O O O Si O O Si O O O O O Si O O O O Si O Si O Si O O Si O O O Si O O O Si O Si Si Si Si Si O O O O O O O O O Si Si Si Si O Si O Si Hf O O O Hf Hf O O O O O O Hf Hf O O O O O O O O O O O O O O O Hf Hf O O Hf Hf O O Hf Hf O O O Hf O O Hf Hf Hf O Hf O O O O O Hf O O Hf Hf O Hf O O O O Hf Hf O O Hf Hf O O O Ag O O O Sn Sn Ag O Sn O Ag Sn O O Ag", "tags": "000100110111100000111011001101010000010101100100101111111100111110000000112212212121222121111221222222112111122221221122112121122211211112121112111111111111111111", "positions_angstrom": [[3.497, 2.172, 6.247], [4.709, 10.22, 8.574], [0.591, 2.062, 8.609], [7.386, 2.541, 9.21], [2.102, 1.363, 6.257], [1.678, 7.81, 5.149], [0.774, 2.035, 10.218], [3.546, 3.279, 10.917], [9.574, 1.588, 8.265], [8.69, 0.539, 10.51], [7.056, 4.039, 9.681], [9.469, 5.193, 11.342], [5.938, 4.256, 10.84], [1.025, 2.388, 5.592], [9.637, 4.157, 6.34], [4.038, 8.484, 5.801], [7.383, 0.137, 8.216], [5.687, 0.768, 6.407], [4.616, 7.893, 10.891], [4.387, 4.635, 11.146], [9.963, 6.463, 10.487], [10.448, 8.305, 8.882], [4.66, 1.001, 9.546], [8.461, 4.438, 10.347], [1.365, 6.654, 7.53], [8.922, 6.267, 7.96], [7.872, 7.982, 9.635], [2.312, 7.81, 9.804], [2.509, 8.99, 5.907], [10.047, 9.968, 12.544], [2.26, 10.498, 5.382], [3.345, 0.848, 10.532], [4.19, 7.248, 8.178], [8.236, 1.189, 9.084], [9.948, 6.637, 5.614], [6.011, 10.142, 7.548], [7.526, 5.428, 5.92], [3.802, 7.144, 9.721], [5.747, 3.474, 6.322], [2.672, 8.995, 12.414], [4.978, 2.168, 6.861], [8.668, 5.535, 12.703], [0.283, 4.245, 11.664], [4.911, 2.234, 8.504], [9.001, 5.64, 6.469], [5.344, 9.721, 12.463], [5.216, 6.1, 6.282], [1.629, 1.094, 7.805], [0.525, 2.654, 11.721], [0.963, 3.523, 7.969], [4.232, 8.564, 12.326], [9.202, 7.256, 9.238], [5.875, 0.698, 12.204], [3.338, 1.955, 11.766], [8.715, 6.688, 13.869], [3.785, 5.581, 9.996], [2.123, 7.064, 14.738], [1.89, 2.11, 12.516], [6.573, 4.87, 8.375], [2.074, 9.091, 7.46], [7.411, 0.774, 12.795], [5.891, 0.995, 10.613], [9.71, 2.032, 12.406], [4.62, 1.652, 12.757], [8.966, 0.603, 12.12], [6.244, 4.941, 6.768], [4.938, 7.596, 6.81], [1.471, 7.997, 8.455], [6.199, 8.6, 7.082], [1.042, 6.544, 5.931], [1.518, 5.007, 5.647], [0.704, 3.779, 6.366], [9.836, 4.364, 19.611], [2.446, 7.271, 19.083], [6.287, 6.578, 21.968], [9.787, 4.055, 21.779], [4.543, 9.969, 17.154], [8.036, 5.463, 22.261], [8.032, 9.342, 23.714], [7.999, 4.989, 20.156], [6.286, 4.054, 21.777], [3.902, 4.076, 15.256], [2.786, 6.577, 21.97], [9.066, 9.737, 18.157], [4.536, 5.464, 22.26], [1.035, 0.215, 22.246], [8.039, 6.903, 23.781], [4.534, 5.798, 20.139], [9.785, 1.334, 21.96], [1.079, 5.219, 20.136], [3.621, 1.21, 17.014], [10.094, 7.459, 13.585], [9.471, 2.519, 19.148], [4.534, 9.343, 23.718], [4.536, 6.902, 23.784], [2.598, 9.485, 17.904], [6.283, 9.306, 21.765], [4.534, 4.089, 23.73], [9.786, 6.58, 21.959], [4.534, 1.647, 23.775], [9.786, 9.309, 21.763], [6.287, 8.052, 23.351], [6.386, 5.687, 19.294], [5.135, 8.738, 18.84], [2.786, 9.304, 21.764], [5.602, 4.246, 16.443], [7.1, 0.805, 15.87], [2.341, 3.147, 18.887], [0.113, 7.937, 16.829], [1.035, 5.463, 22.259], [9.786, 8.051, 23.346], [1.037, 4.089, 23.731], [1.035, 1.646, 23.777], [5.082, 4.111, 18.363], [2.786, 8.052, 23.351], [2.785, 1.33, 21.959], [7.237, 8.347, 16.7], [1.063, 8.693, 13.626], [9.786, 2.796, 23.358], [6.286, 2.796, 23.357], [1.142, 0.304, 20.132], [2.214, 7.548, 16.936], [8.034, 4.089, 23.733], [6.41, 0.342, 17.68], [2.784, 4.053, 21.775], [7.625, 7.347, 19.093], [7.008, 5.468, 17.398], [4.534, 0.214, 22.245], [1.031, 6.902, 23.781], [6.285, 1.33, 21.962], [8.702, 6.772, 17.189], [2.381, 1.253, 18.641], [8.035, 1.647, 23.779], [2.864, 5.082, 19.154], [2.709, 5.682, 17.238], [7.917, 0.163, 20.155], [9.815, 5.413, 17.978], [1.034, 9.342, 23.717], [9.784, 0.658, 19.474], [8.036, 0.217, 22.245], [4.109, 8.196, 16.253], [3.943, 0.353, 19.81], [7.154, 9.266, 18.894], [2.786, 2.796, 23.355], [4.055, 5.198, 12.584], [8.931, 0.317, 15.484], [8.685, 6.089, 15.341], [7.445, 8.14, 11.632], [4.604, 7.637, 13.592], [5.636, 10.08, 15.252], [5.508, 6.018, 15.325], [10.328, 9.945, 16.554], [3.704, 5.864, 14.398], [2.842, 2.124, 15.151], [7.439, 7.732, 13.755], [3.286, 8.89, 19.776], [6.613, 2.682, 15.82], [5.621, 2.404, 19.826], [5.973, 7.982, 15.169], [1.264, 9.816, 15.161], [0.565, 0.889, 17.698], [0.973, 9.896, 10.644]]}, "run_times": ["melt and quench of 2 cells with the learned potential PET-MAD, 64 runs (162 atoms): 2,588 to 4,811 s each on 4 vCPUs (AMD EPYC, Intel Xeon).", "r²SCAN relaxation, 127 runs (162 atoms): 123 to 1,212 s each on 16 vCPUs (AMD EPYC, Intel Xeon).", "HSE06 single point, 3 runs (162 atoms): 427 to 565 s each on 16 vCPUs (AMD EPYC)."]}